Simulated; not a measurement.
{"formula": "NaSrCuS2", "space_group": "P2/c", "property": "band gap", "method": {"name": "HSE06, without phonons or spin–orbit coupling, but for the values that name the coupling", "program": "dft", "known_error": "In our tests on 80 compounds of Cu or Ag, HSE06 missed the measured gap by 0.35 eV on average, and was usually too narrow."}, "notes": ["Coordinates of k are in the reciprocal axes of the conventional cell."], "values": {"band_gap_eV": 3.4, "gap_type": "indirect", "valence_top_at": "zone-boundary point k = (0.5, 0, 0)", "conduction_bottom_at": "Γ", "least_direct_gap_eV": 3.91, "least_direct_gap_at": "zone-boundary point k = (0.5, 0, 0)", "band_gap_with_spin_orbit_eV": 3.38}, "structure": {"cell": {"a": 6.883, "b": 4.595, "c": 7.626, "beta": 103.11}, "sites": [["Na", "2e", 0, 0.4705, 0.25], ["Sr", "2f", 0.5, 0.7709, 0.25], ["Cu", "2a", 0, 0, 0], ["S", "4g", 0.2633, 0.2593, 0.0394]], "relaxed_in": "r²SCAN", "starting_structure": "a calculated one from the Alexandria database"}, "ground_state": {"method": "r²SCAN", "program": "dft", "energy_above_hull_meV_per_atom": 61, "band_gap_eV": 2.58, "magnetic_order": "none"}, "notes_on_the_results": {"notes": ["The gap with spin–orbit coupling is HSE06's, less the 0.02 eV that the coupling takes from the gap in r²SCAN on this structure."]}, "run_times": {"this_property": ["HSE06 single point with band energies (10 atoms, 50 k-points, bands at 8 k-points): 19 s on 16 vCPUs (Intel Xeon).", "r²SCAN+SOC single point with band energies (10 atoms, 36 k-points, with a search for the band edges over many further k-points): 8 s on 16 vCPUs (Intel Xeon).", "Together these used 7.2 vCPU-minutes.", "Of these, the runs added for a study of the band edges with spin–orbit coupling (methods run: r²SCAN+SOC) used 2.1 vCPU-minutes.", "A calculation may also rest on runs that weren't added for it."]}}